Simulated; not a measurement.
{"formula": "CeZr2MoO8", "space_group": "Cmmm", "property": "electric field gradients and quadrupole couplings", "method": {"name": "r²SCAN+U (U = 1 eV on Ce and 2.7 eV on Mo)", "program": "dft", "known_error": "In our tests on 74 crystals, none a known magnet or with a U, 83 quadrupole couplings lay typically 10% from the measured ones, but small ones can be far off, and in four salts with nearly degenerate d orbitals Fe's Mössbauer splittings were mostly 1.6 to 3 times too large."}, "notes": ["The gradients are for atoms at rest. Vzz is the tensor's principal value of largest size. A coupling is the size of eQVzz/h, for the isotope's tabulated quadrupole moment Q (Stone, IAEA, INDC(NDS)-0833, 2021). A site's number counts its element's sites in the structure's order.", "Spin–orbit coupling is left out, which can move the gradients at and beside Ce. In our tests it moved some heavy elements' by next to nothing, and Bi's in Bi₂Se₃ by over half.", "The gradients are those of the magnetic state, whose order, uneven filling of the orbitals or slight distortion can give a site a gradient or an asymmetry that the structure's symmetry forbids. Where it makes a site's atoms differ, the largest is given. An NQR line leaves out the hyperfine field of that order, which would split it.", "The remaining notes are on the crystal's structure and ground state.", "The gap in r²SCAN+U may be too narrow, but a U on Mo or W can also open a gap in a crystal that is really a metal.", "r²SCAN+U can choose the wrong magnetic order, or give one to a crystal that really has none."], "caution": "The crystal's structure or ground state is in some doubt; see the notes after the results.", "values": {"sites": {"Ce": {"Vzz_1e21_V_per_m2": null}, "Zr": {"Vzz_1e21_V_per_m2": 8.63, "asymmetry": 0.07, "isotope": "91Zr", "quadrupole_coupling_size_MHz": 36.7, "highest_NQR_line_MHz": 11.0}, "Mo": {"Vzz_1e21_V_per_m2": -17.6, "asymmetry": 0.07, "isotope": "95Mo", "quadrupole_coupling_size_MHz": 9.38, "highest_NQR_line_MHz": 2.81}, "O1": {"Vzz_1e21_V_per_m2": 0.38, "asymmetry": 0.79, "Vzz_axis": "along c", "isotope": "17O", "quadrupole_coupling_size_MHz": 0.235, "highest_NQR_line_MHz": 0.064}, "O2": {"Vzz_1e21_V_per_m2": 3.93, "asymmetry": 0.22, "Vzz_axis": "along b (towards a neighbouring Mo)", "isotope": "17O", "quadrupole_coupling_size_MHz": 2.44, "highest_NQR_line_MHz": 0.723}, "O3": {"Vzz_1e21_V_per_m2": 3.02, "asymmetry": 0.27, "Vzz_axis": "towards a neighbouring Mo", "isotope": "17O", "quadrupole_coupling_size_MHz": 1.87, "highest_NQR_line_MHz": 0.553}}}, "structure": {"cell": {"a": 6.926, "b": 6.935, "c": 6.607}, "sites": [["Ce", "2a", 0, 0, 0], ["Zr", "4l", 0, 0.5, 0.2562], ["Mo", "2d", 0, 0, 0.5], ["O", "4i", 0, 0.3179, 0], ["O", "4j", 0, 0.2964, 0.5], ["O", "8o", 0.1998, 0, 0.272]], "relaxed_in": "r²SCAN+U (U = 1 eV on Ce and 2.7 eV on Mo)", "starting_structure": "a calculated one from the Alexandria database"}, "ground_state": {"method": "r²SCAN+U", "program": "dft", "energy_above_hull_meV_per_atom": 120, "magnetic_order": "antiferromagnetic"}, "notes_on_the_results": {"notes": ["In 10²¹ V/m², Vzz comes out as +20.8 (asymmetry 0.23) at Ce. That isn't given as a value, since the f shell may be partly filled, and this calculation can't be relied on for which of its orbitals are filled.", "By Löwdin's projections, O1's p orbital along the axis of Vzz holds 1.66 electrons, and the two across it 1.64 each on average; O2's p orbital along the axis of Vzz holds 1.60 electrons, and the two across it 1.70 each on average; O3's p orbital along the axis of Vzz holds 1.61 electrons, and the two across it 1.67 each on average. These counts move charge from anions to cations, so they compare only between sites with like neighbours, and to about 0.03 electron. In our tests an imbalance of under 0.2 electron followed the gradient poorly.", "The remaining notes are on the crystal's structure and ground state.", "The electrons with a U may settle in several states, and this is the lowest that a search found in this cell."]}, "run_times": {"this_property": ["r²SCAN+U single point with electric field gradients (24 atoms, 128 k-points, spin-polarised): 35 s on 16 vCPUs (Intel Xeon).", "r²SCAN+U single point (24 atoms, 128 k-points, spin-polarised): 56 s on 16 vCPUs (Intel Xeon).", "Together these used 24 vCPU-minutes."]}}